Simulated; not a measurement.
{"formula": "Co3OF5", "space_group": "P2_1", "property": "Bader charges", "method": {"name": "r²SCAN+U (U = 2.3 eV on Co), with Bader's analysis of the density", "program": "our DFT code", "known_error": "In our tests on over 100 crystals, our DFT code's and VASP's mean charges of an element differed by 0.01 e in the median, and by about 0.3 e at most, in perchlorates, where our DFT code's match a calculation with all the electrons."}, "notes": ["Sites are numbered by element in the order of the structure's list, and are given only where an element's atoms differ by 0.05 e or more.", "A Bader charge is not an oxidation state: in a salt it's usually smaller, and in an alloy it also counts how the atoms share the space.", "Our own script averages the atoms' charges, and gives any maximum of the density on a bond between two like atoms of a non-metal or metalloid to those atoms.", "The remaining notes are on the crystal's structure and ground state.", "In our tests on five chlorides and bromides, the gap in r²SCAN with a U was up to 1.5 eV too narrow. We have tested no fluoride, whose gap may be several eV too narrow.", "r²SCAN+U can choose the wrong magnetic order, or give one to a crystal that really has none."], "values": {"mean_charges_e": {"Co": 1.63, "O": -1.04, "F": -0.77}, "charges_of_unlike_sites_e": {"Co1": 1.55, "Co2": 1.55, "Co3": 1.79}, "mean_basin_volumes_Å3": {"Co": 8.8, "O": 13.1, "F": 12.4}}, "structure": {"cell": {"a": 5.625, "b": 4.624, "c": 7.813, "beta": 92.5}, "sites": [["Co", "2a", 0.0777, -0.0101, 0.331], ["Co", "2a", 0.253, 0.5, 0.9905], ["Co", "2a", 0.3989, 0.9467, 0.6733], ["O", "2a", 0.217, 0.6891, 0.7617], ["F", "2a", 0.046, 0.7853, 0.1023], ["F", "2a", 0.1273, 0.1796, 0.564], ["F", "2a", 0.2898, 0.2907, 0.2295], ["F", "2a", 0.392, 0.77, 0.4302], ["F", "2a", 0.4501, 0.1827, 0.8925]], "relaxed_in": "r²SCAN+U (U = 2.3 eV on Co)", "starting_structure": "a calculated one from the Materials Project"}, "ground_state": {"method": "r²SCAN+U", "program": "our DFT code", "energy_above_hull_meV_per_atom": 51, "magnetic_order": "antiferromagnetic"}, "notes_on_the_results": {"notes": ["The remaining notes are on the crystal's structure and ground state.", "Another structure of this formula, one from the Materials Project in space group Pmn2_1, lies 8 meV per atom below the crystal."]}, "run_times": {"this_property": ["Our DFT code, r²SCAN+U single point with Bader charges (18 atoms, 196 k-points, spin-polarised): 4.2 min on 16 vCPUs (Intel Xeon)."]}}